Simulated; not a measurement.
{"material": "amorphous Ta₆₅Hf₃₅ oxide", "nominal_atomic_percent": {"Hf": 10.53, "O": 69.92, "Ta": 19.55}, "how_its_cells_were_made": "The learned potential PET-MAD-S 1.6 cooled 6 melts of about 102 atoms (starting temperature 4500 K) at 98 to 99 K/ps, with its pressure corrected to DFT's, to 45% of their starting temperature, and then to 300 K in a few ps. VASP, in r²SCAN+rVV10 without spin, then relaxed each glass's atoms and volume at 0 K. Springs kept the hot anions from pairing. So fast a quench leaves more disorder than a real glass has, and the composition may really crystallise or unmix.", "cell": "Number 6 of 6. One cell's values scatter about the glass's.", "atoms_in_the_cell": {"Hf": 10, "O": 70, "Ta": 20}, "structure": {"method": "A learned potential's quench, last relaxed in r²SCAN+rVV10 by our DFT code.", "cubic_cell_side_angstrom": 11.06, "positions_angstrom": {"Hf": [[6.62, 3.93, 4.7], [1.2, 7.98, 10.77], [10.24, 7.18, 7.8], [3.66, 2.3, 4.97], [0.99, 6.76, 5.15], [1.02, 3.85, 7.34], [3.79, 7.94, 1.58], [2.47, 3.17, 10.33], [3.88, 5.76, 9.38], [6.82, 1.9, 9.55]], "O": [[10.8, 7.03, 1.05], [4.45, 0.67, 5.98], [5.79, 7.89, 1.17], [2.18, 10.14, 6.1], [7.62, 8.6, 4.21], [2.77, 0.42, 4.11], [1.75, 7.99, 1.74], [9.83, 9.06, 8.37], [9.58, 3.28, 4.21], [9.18, 8.79, 2.14], [6.33, 8.68, 9.47], [4.14, 4.15, 10.52], [10.54, 6.89, 3.69], [0.21, 5.57, 6.67], [5.43, 0.28, 10.17], [8.69, 7.91, 10.75], [3.94, 9.15, 3.13], [2.19, 2.94, 6.12], [3.04, 7.04, 10.72], [1.63, 9.11, 9.12], [4.76, 3.97, 5.38], [7.69, 5.73, 0.3], [6.91, 3.53, 2.75], [1.95, 1.11, 0.69], [0.09, 9.52, 0.52], [7.57, 2.42, 5.91], [2.81, 5.98, 5.24], [9.6, 0.52, 7.11], [9.13, 7.27, 6.13], [9.71, 0.3, 2.18], [6.79, 10.08, 6.87], [0.05, 1.05, 4.93], [7.18, 0.16, 2.39], [7.71, 10.87, 9.39], [8.78, 1.99, 9.17], [0.83, 4.9, 3.71], [3.54, 6.04, 2.37], [3.32, 1.51, 9.7], [0.79, 2.64, 9.08], [9.99, 4.46, 10.07], [0.89, 7.96, 6.8], [2.27, 4.59, 8.8], [1.72, 4.15, 0.91], [10.3, 3.03, 6.89], [1.32, 8.54, 4.22], [3.2, 3.15, 3.19], [7.05, 2.17, 0.44], [8.55, 6.22, 8.69], [11.05, 6.79, 9.64], [4.9, 5.2, 7.56], [1.01, 10.42, 2.57], [3.4, 9.64, 0.34], [4.08, 9.87, 8.14], [10.62, 0.43, 10.11], [8.18, 5.66, 3.98], [6.83, 3.78, 8.86], [3.33, 7.11, 7.8], [10.63, 2.26, 0.79], [4.61, 1.33, 1.54], [5.76, 1.9, 4.23], [6.13, 1.17, 7.77], [4.04, 8.34, 5.79], [8.29, 0.36, 4.86], [6.34, 7.19, 6.82], [5.85, 10.36, 4.54], [7.48, 4.99, 6.3], [9.69, 4.86, 1.6], [5.75, 6.16, 4.6], [5.86, 6.26, 9.6], [10.28, 9.72, 4.17]], "Ta": [[0.14, 0.33, 1.05], [0.0, 8.49, 2.53], [6.46, 0.69, 5.86], [2.36, 4.64, 2.56], [9.85, 4.98, 3.37], [7.52, 7.07, 5.25], [9.51, 1.92, 5.65], [3.73, 0.39, 0.13], [5.89, 10.21, 8.54], [6.36, 1.82, 2.14], [9.45, 10.81, 8.76], [6.93, 5.42, 8.05], [6.88, 7.4, 10.83], [2.56, 8.83, 7.56], [4.06, 9.99, 4.78], [10.26, 2.64, 10.09], [9.53, 6.13, 10.99], [8.52, 10.14, 3.31], [1.05, 10.58, 4.52], [4.5, 6.33, 6.04]]}}, "density": {"method": "The volume that VASP's r²SCAN+rVV10 gave after the learned potential's quench.", "known_error": "It was 4% from the measured density (root mean square) in 45 oxide glasses and dense films.", "g_per_cm3": 8.01}, "thermal_conductivity": {"method": "Calculated by the harmonic theory of Allen and Feldman, in r²SCAN+rVV10 without spin, by our plane-wave PAW DFT code. That relaxed the cell's atoms again at its volume, to 0.003 eV/Å, and found its force constants by perturbation theory, at 500 eV and Γ. They were interpolated to 4×4×4 wavevectors, with the long-ranged forces of the Born charges. A mode's diffusivity sums its couplings to the others by the heat flux, and we gave that sum's delta function a Gaussian's standard deviation of 1.1 meV, which is four spacings of the lower half of the modes. The modes have Bose–Einstein statistics, and the structure is frozen at every temperature. Anharmonicity, the long free paths of sound waves, any electrons' heat and a film's interfaces are left out.", "known_error": "It usually reads low, and it failed its check on films. For about 55 bulk oxide glasses at room temperature, it gave a median 0.8 of the measured value, and 0.65 to 1.1 for eight in ten. About a quarter of those were measured as diffusivities, which we multiplied by our own heat capacities. For 19 oxide and nitride films the median was 0.8 too, but that range was 0.5 to 1.6, and it predicted the changes between one laboratory's films no better than assuming none. In–Zn and In–Ga–Zn oxides read 0.45 to 0.75, and no oxide of Hf or Zr could be checked. Other temperatures are nearly unchecked, and the cold values can be much lower still, as Si₃N₄'s was at 100 K.", "cautions": ["Some of these results are doubtful; see the notes after them."], "at_300_k_w_per_m_k": 0.703, "along_x_y_and_z_at_300_k_w_per_m_k": [0.687, 0.716, 0.706], "by_temperature_w_per_m_k": {"100 K": 0.366, "150 K": 0.491, "200 K": 0.583, "250 K": 0.651, "300 K": 0.703, "400 K": 0.771, "500 K": 0.811, "600 K": 0.836}, "notes_on_the_results": {"cautions": ["In this cell, some interpolated modes away from Γ are imaginary, and are left out."]}}, "dielectric_response": {"method": "Perturbation theory in r²SCAN+rVV10 by our DFT code, on a shifted 2×2×2 mesh, with the ions' part from the harmonic modes at Γ. One soft mode can dominate that part in a cell.", "known_error": "These weren't themselves checked against measurements. In 356 oxide cells both constants were a median 2% above those of a method in VASP, whose static constant erred by about 25% against measured oxides. That one was 1.6 to 1.8 times too high for five of nine films with much La or Zr, and only 0.4 to 0.6 of the four highest measured constants, those of Nb₂O₅, SrTa₂O₆, LaLuO₃ and a bismuth borate.", "electronic_dielectric_constant": 4.27, "static_dielectric_constant": 19.0, "mean_born_charges_e": {"Hf": 5.31, "O": -2.46, "Ta": 5.96}}, "run_times": ["r²SCAN+rVV10 relaxation, perturbation theory with a field and Allen–Feldman sums in our DFT code (100 atoms): 602 s on 16 vCPUs (AMD EPYC)."]}